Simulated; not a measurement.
{"formula": "C10H16N6O6", "space_group": "P2_1/c", "property": "orbital make-up of the electronic states", "method": {"name": "r²SCAN+rVV10, with Löwdin's projections of the states", "program": "our DFT code", "known_error": "In our tests on 61 crystals, our DFT code and VASP agreed within 0.05 eV on a centre and 1 point on a share nine times in ten, but another choice of orbitals often changes a share by 10 to 60% of itself, and typically moves a centre by 0.1 eV, or by 0.3 for an early metal's d and 0.7 for a metal's p."}, "notes": ["Our DFT code projects the states on free atoms' orbitals, made orthogonal by Löwdin's method, and our own script averages over energy, so counts and shares are approximate.", "A shell's centre is the mean energy of the middle 80% of its filled states, over all its element's atoms, and its marks are the means around their 10% and 90% points. Its count includes its share of the bonds, so a formally empty shell has one too.", "Energies are from the valence-band top, and states are counted down to −12 eV. A shell may have gaps between its marks, so its centre is a mean and needn't be a level. Weight in a distant band can pull a mark far out, and the centre too.", "The shares of the highest filled and the lowest empty state are means over any states that are degenerate with them. Those within 0.3 eV can differ, since a flatter band nearby can outweigh that state.", "The rest of the states lies in shells that aren't named, such as most elements' outer s, or in no orbital, as between the atoms.", "The remaining notes are on the crystal's structure and ground state.", "In a crystal of molecules, the gap in r²SCAN+rVV10 was typically 35 to 45% narrower than by G₀W₀ in our tests."], "caution": "Some of these results are doubtful; see the notes after them.", "structure": {"cell": {"a": 7.36, "b": 10.013, "c": 9.85, "beta": 115.36}, "sites": [["C", "4e", 0.0334, 0.0778, 0.1872], ["C", "4e", 0.0798, 0.0462, 0.0546], ["C", "4e", 0.249, 0.215, 0.772], ["C", "4e", 0.3097, 0.1236, 0.4385], ["C", "4e", 0.4073, 0.1774, 0.9015], ["H", "4e", 0.0253, -0.0132, 0.2451], ["H", "4e", 0.0826, 0.1391, -0.0027], ["H", "4e", 0.1082, 0.6321, 0.3501], ["H", "4e", 0.1718, 0.1653, 0.6658], ["H", "4e", 0.2279, -0.0006, 0.096], ["H", "4e", 0.2956, 0.0314, 0.4904], ["H", "4e", 0.4965, 0.088, 0.9278], ["H", "4e", 0.4445, 0.7215, 0.8874], ["O", "4e", 0.1464, 0.648, 0.0178], ["O", "4e", 0.2488, 0.7283, 0.7179], ["O", "4e", 0.3894, 0.5791, 0.2252], ["N", "4e", 0.1907, 0.1607, 0.2981], ["N", "4e", 0.2616, 0.6653, 0.153], ["N", "4e", 0.4418, 0.2211, 0.5028]], "relaxed_in": "r²SCAN+rVV10", "starting_structure": "a measured one from the Crystallography Open Database"}, "values": {"filled_shells": {"C 2p": {"electrons_per_atom": 2.8, "centre_eV": -4.91, "lower_mark_eV": -9.3, "upper_mark_eV": -0.9}, "H 1s": {"electrons_per_atom": 0.7, "centre_eV": -5.89, "lower_mark_eV": -9.9, "upper_mark_eV": -2.5}, "O 2p": {"electrons_per_atom": 4.5, "centre_eV": -2.84, "lower_mark_eV": -8.0, "upper_mark_eV": -0.3}, "N 2p": {"electrons_per_atom": 2.8, "centre_eV": -6.33, "lower_mark_eV": -10.1, "upper_mark_eV": -2.0}}, "shares_within_0.3_eV_of_the_valence_band_top_percent": {"O 2p": 96, "C 2p": 2, "N 2p": 1, "the rest": 1}, "shares_within_0.3_eV_of_the_conduction_band_bottom_percent": {"O 2p": 51, "N 2p": 37, "C 2p": 5, "H 1s": 2, "the rest": 5}, "shares_of_the_highest_filled_state_percent": {"O 2p": 93, "C 2p": 5, "N 2p": 1, "the rest": 1}, "shares_of_the_lowest_empty_state_percent": {"O 2p": 48, "N 2p": 36, "C 2p": 7, "H 1s": 2, "the rest": 7}}, "ground_state": {"method": "r²SCAN+rVV10", "program": "our DFT code", "energy_above_hull_meV_per_atom": 380, "magnetic_order": "none"}, "notes_on_the_results": {"notes": ["What a shell has below the lowest energy that is counted, as in the 2s bands of N, O and F, is left out, so its count can be short. That limit may run through a band here, so the marks and centres of N 2p may depend on it.", "The remaining notes are on the crystal's structure and ground state.", "Its volume ends 8% smaller than in the measured structure from which it began. The calculation leaves out thermal and zero-point expansion."]}, "run_times": {"this_property": ["Our DFT code, r²SCAN+rVV10 single point with density of states (76 atoms, 36 k-points, 336-point k-mesh for the density of states): 4.3 min on 16 vCPUs (Intel Xeon)."]}}